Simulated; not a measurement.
{"formula": "Pd2In2O7", "space_group": "Fd-3m", "property": "Seebeck coefficient against doping and temperature", "of": {"carriers": "electrons"}, "method": {"name": "Boltzmann equation at a constant relaxation time, on HSE06's bands with spin–orbit coupling, as our own script fitted them to its levels and r²SCAN's", "program": "The DFT code and BoltzTraP2 26.3.1", "known_error": "In our only tests with gaps over 1 eV in r²SCAN, on three oxides and TiCoSb, whose gaps reach 2.2 eV, it fell short of all 14 measured coefficients, typically by a third."}, "notes": ["BoltzTraP2 interpolated the bands from 35 k-points that symmetry leaves distinct, and misses further points near the edges by about 2 meV.", "Each mass is that of one parabolic band with as many electrons and the same conductivity or Seebeck coefficient.", "While one sign of carrier conducts, the coefficient depends on how the relaxation time changes with energy, and not on its length. The second set of values has scattering in proportion to the density of states, which in doped crystals missed measurements by more, nearly always falling short, and sometimes had the wrong sign.", "Doping only moves the Fermi level in the static crystal's bands, which is crude at 10²¹ per cm³. Phonon drag and polarons are left out, and whether the crystal can be so doped or so heated isn't calculated.", "The remaining notes are on the crystal's structure and ground state.", "The gap of an oxide of Zn, Cd, In or tetravalent Sn in r²SCAN is often half the real one."], "caution": "Some of these results are doubtful; see the notes after them.", "structure": {"origin_choice": 2, "cell": {"a": 9.943}, "sites": [["Pd", "16c", 0, 0, 0], ["In", "16d", 0.5, 0.5, 0.5], ["O", "8b", 0.375, 0.375, 0.375], ["O", "48f", 0.3413, 0.125, 0.125]], "relaxed_in": "r²SCAN", "starting_structure": "a calculated one from the Alexandria database"}, "values": {"net_doping_per_cm3": [1e+18, 1e+19, 1e+20, 1e+21], "seebeck_coefficient_microvolt_per_K": {"300 K": [-732, -534, -338, -166], "600 K": [-827, -629, -431, -238], "900 K": [-867, -668, -470, -273]}, "seebeck_coefficient_with_scattering_by_density_of_states_microvolt_per_K": {"300 K": [-660, -462, -266, -91], "600 K": [-776, -578, -381, -198], "900 K": [-848, -650, -452, -263]}, "conductivity_over_relaxation_time_1e18_per_ohm_m_s": {"300 K": [0.0067, 0.067, 0.66, 6.0], "600 K": [0.0051, 0.051, 0.51, 4.8], "900 K": [0.0043, 0.043, 0.43, 4.2]}, "fermi_level_above_the_conduction_band_bottom_eV": {"300 K": [-0.16, -0.1, -0.03, 0.04], "600 K": [-0.38, -0.26, -0.14, -0.01], "900 K": [-0.62, -0.44, -0.26, -0.07]}, "conductivity_mass_in_electron_masses": {"300 K": [4.2, 4.2, 4.2, 4.7], "600 K": [5.5, 5.5, 5.5, 5.8], "900 K": [6.5, 6.5, 6.5, 6.7]}, "seebeck_mass_in_electron_masses": {"300 K": [6.3, 6.4, 6.4, 7.1], "600 K": [6.6, 6.6, 6.6, 6.6], "900 K": [6.0, 6.0, 6.0, 5.9]}, "highest_power_factor_over_relaxation_time_1e10_W_per_m_K2_s": {"300 K": 17, "600 K": 27, "900 K": 31}, "doping_at_that_power_factor_per_cm3": {"300 K": 1e+21, "600 K": 1e+21, "900 K": 1e+21}, "seebeck_coefficient_at_that_power_factor_microvolt_per_K": {"300 K": -166, "600 K": -238, "900 K": -273}, "gap_of_these_bands_eV": 3.28}, "ground_state": {"method": "r²SCAN", "program": "dft", "energy_above_hull_meV_per_atom": 0, "magnetic_order": "none"}, "notes_on_the_results": {"notes": ["The bands are r²SCAN's, corrected by a fit to HSE06's own levels at 42 k-points. Near the edges the fit misses a point that is left out of it by about 15 meV, on average.", "The bands have a gap of 3.28 eV, against a gap of 2.08 eV in r²SCAN with spin–orbit coupling.", "Within 0.3 eV of their bottom, the conduction bands have minima at Γ (one valley, shared by 2 bands), at X (3 valleys, 0.11 eV higher) and at a point near k = (0.64, 0, 0) (6 valleys, 0.23 eV higher). Here k is in the reciprocal axes of the conventional cell. Near the valence band's top the fit misses one of HSE06's own levels by 61 meV. Valleys with a barrier of under 15 meV between them count as one.", "The highest power factor is sought among the dopings of 10¹⁷ to 10²¹ per cm³ that give the coefficient the carriers' own sign, and leave the Fermi level within 0.5 eV of the gap. At 300, 600 and 900 K it is still rising at one of those limits."]}, "run_times": {"this_property": ["r²SCAN+SOC single point with band energies, 4 runs (22 atoms, 4×4×4 k-mesh): from 6 s (bands at 4 k-points) to 28 s (bands at 52 k-points) on 16 vCPUs (AMD EPYC), summing to 57 s.", "Gaussian-process model of a hybrid's correction to the bands, 4 runs: 1 to 3 s each on 4 vCPUs (AMD EPYC), summing to 7 s.", "HSE06+SOC single point with band energies, 5 runs (22 atoms, 16 k-points, light settings): from 64 s (bands at 9 k-points) to 2.1 min (bands at 6 k-points) on 32 vCPUs (Intel Xeon), summing to 7.3 min.", "BoltzTraP2, band interpolation and Boltzmann transport (22 atoms, 20 bands, 35 irreducible k-points): 12 s on 4 vCPUs (AMD EPYC).", "BoltzTraP2, band interpolation and search for valleys (22 atoms, 20 bands, 35 irreducible k-points): 3 s on 4 vCPUs (AMD EPYC).", "Together these used 4.2 vCPU-hours."]}}